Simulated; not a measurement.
{"formula": "CuPd3F9", "space_group": "Cc", "property": "orbital make-up of the electronic states", "method": {"name": "r²SCAN+U (U = 3 eV on Cu), with Löwdin's projections of the states", "program": "our DFT code", "known_error": "In our tests on eleven compounds of Cr to Ni, VASP's U, which acts on other orbitals than our DFT code's, gave the d states 1 to 9 points more of the valence edge, in one made the lowest empty state another band's, and moved the d states' centre up by up to 0.4 eV and the anion's p down by up to 0.6 in the five where those were compared, while another choice of orbitals often changes a share by 10 to 60% of itself."}, "notes": ["Our DFT code projects the states on free atoms' orbitals, made orthogonal by Löwdin's method, and our own script averages over energy, so counts and shares are approximate.", "A shell's centre is the mean energy of the middle 80% of its filled states, over all its element's atoms, and its marks are the means around their 10% and 90% points. Its count includes its share of the bonds, so a formally empty shell has one too.", "What a shell has below the lowest energy that is counted, as in the 2s bands of N, O and F, is left out, so its count can be short.", "Energies are from the valence-band top, and states are counted down to −12 eV. A shell may have gaps between its marks, so its centre is a mean and needn't be a level. Weight in a distant band can pull a mark far out, and the centre too.", "The U lowers the filled states of the shell that it acts on and raises the empty ones, so these figures depend on its size.", "The shares of the highest filled and the lowest empty state are means over any states that are degenerate with them. Those within 0.3 eV can differ, since a flatter band nearby can outweigh that state.", "The rest of the states lies in shells that aren't named, such as most elements' outer s, or in no orbital, as between the atoms. Most metals' empty p shells aren't projected on, so their neighbours' counts and shares take in part of that weight.", "The remaining notes are on the crystal's structure and ground state.", "r²SCAN+U can choose the wrong magnetic order, or give one to a crystal that really has none.", "Where Cu is beyond divalent, the gap and the moments can be false: r²SCAN with a U gave both to LaCuO₃, whose films are paramagnetic metals (Wang et al., arXiv:2504.07369, 2025)."], "caution": "The crystal's structure or ground state is in some doubt; see the notes after the results.", "values": {"filled_shells": {"Cu 3d": {"electrons_per_atom": 9.1, "centre_eV": -4.26, "lower_mark_eV": -6.7, "upper_mark_eV": -2.6}, "Pd 4d": {"electrons_per_atom": 8.2, "centre_eV": -1.96, "lower_mark_eV": -6.0, "upper_mark_eV": -0.3}, "F 2p": {"electrons_per_atom": 5.6, "centre_eV": -4.42, "lower_mark_eV": -6.6, "upper_mark_eV": -1.9}}, "shares_within_0.3_eV_of_the_valence_band_top_percent": {"Pd 4d": 69, "F 2p": 25, "Cu 3d": 1, "the rest": 4}, "shares_within_0.3_eV_of_the_conduction_band_bottom_percent": {"Pd 4d": 51, "F 2p": 26, "Cu 3d": 17, "the rest": 6}, "shares_of_the_highest_filled_state_percent": {"Pd 4d": 68, "F 2p": 26, "Cu 3d": 1, "the rest": 5}, "shares_of_the_lowest_empty_state_percent": {"Pd 4d": 56, "F 2p": 25, "Cu 3d": 11, "the rest": 7}}, "structure": {"cell": {"a": 10.503, "b": 7.249, "c": 10.279, "beta": 103.6}, "sites": [["Cu", "4a", 0, 0.0173, 0], ["Pd", "4a", 0.0084, 0.3334, 0.2431], ["Pd", "4a", 0.1965, 0.2543, 0.8118], ["Pd", "4a", 0.3609, 0.2908, 0.1721], ["F", "4a", 0.0542, 0.1571, 0.6584], ["F", "4a", 0.0692, 0.1379, 0.3865], ["F", "4a", 0.0915, 0.4601, 0.8611], ["F", "4a", 0.173, 0.2465, 0.1619], ["F", "4a", 0.3185, 0.0711, 0.7786], ["F", "4a", 0.3312, 0.3245, 0.9704], ["F", "4a", 0.4102, 0.3138, 0.3702], ["F", "4a", 0.4161, 0.3618, 0.6222], ["F", "4a", 0.4624, 0.0044, 0.1015]], "relaxed_in": "r²SCAN+U (U = 3 eV on Cu)", "starting_structure": "a calculated one from the Alexandria database"}, "ground_state": {"method": "r²SCAN+U", "program": "our DFT code", "energy_above_hull_meV_per_atom": 140, "magnetic_order": "antiferromagnetic"}, "notes_on_the_results": {"notes": ["The remaining notes are on the crystal's structure and ground state.", "The electrons with a U may settle in several states, and this is the lowest that a search found in this cell.", "The crystal has moments on Pd, which has no U, and in our tests on such compounds the gap in r²SCAN+U was typically a third of HSE06's."]}, "run_times": {"this_property": ["Our DFT code, r²SCAN+U single point with density of states (52 atoms, 36 k-points, 288-point k-mesh for the density of states, spin-polarised): 26 min on 16 vCPUs (AMD EPYC)."]}}